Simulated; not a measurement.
{"formula": "NaMnSi2O6", "space_group": "C2/c", "property": "magnetic ground state among collinear orders", "method": {"name": "r²SCAN+U (U = 1.7 eV on Mn)", "program": "dft", "known_error": "On oxides and halides with a U in our tests, it told rightly whether a magnet has a net moment or is an antiferromagnet in 158 of 184, missed measured ordered moments by 0.3 μB on average, and gave an order to 10 of 11 that really have none. Its competing phases and elements may have used one too. Put on one zero, their energies agreed within 0.13 meV per atom in nine of ten, but about one magnetic run in fifty ended in another state."}, "notes": ["The moments are spins alone, and a site's is that within a sphere whose radius is about 0.4 of its atom's shortest bond.", "In our tests on oxides, the gap in r²SCAN with a U missed measured ones by 0.5 eV on average, and was about as often too wide as too narrow."], "caution": "Some of these results are doubtful; see the notes after them.", "structure": {"cell": {"a": 9.523, "b": 8.618, "c": 5.369, "beta": 105.1}, "sites": [["Na", "4e", 0, 0.2022, 0.25], ["Mn", "4e", 0, 0.5937, 0.25], ["Si", "8f", 0.2055, 0.0885, 0.7522], ["O", "8f", 0.1183, 0.4234, 0.1636], ["O", "8f", 0.1387, 0.2596, 0.695], ["O", "8f", 0.1435, 0.0082, 0.98]], "relaxed_in": "r²SCAN+U (U = 1.7 eV on Mn)", "starting_structure": "a measured one from the Crystallography Open Database"}, "values": {"magnetic_order": "ferromagnetic", "kind_of_order_is_decided_in_this_method": true, "net_moment_μB_per_formula_unit": 4.0, "magnetisation_T": 0.44, "site_moments_μB": {"Mn": 3.34}, "list_of_orders": [{"order": "parallel spins", "energy_meV_per_magnetic_atom": 0}, {"order": "spins opposed in half of the Mn–Mn pairs at 3.13 Å, half at 5.52 Å and half at 7.50 Å", "energy_meV_per_magnetic_atom": 1.6}, {"order": "spins opposed in none of the Mn–Mn pairs at 3.13 Å, half at 5.52 Å and all at 7.50 Å", "energy_meV_per_magnetic_atom": 1.8}, {"order": "spins opposed in none of the Mn–Mn pairs at 3.13 Å, half at 5.52 Å and none at 7.50 Å", "energy_meV_per_magnetic_atom": 1.8}, {"order": "spins opposed in all of the Mn–Mn pairs at 3.13 Å, all at 5.52 Å and all at 7.50 Å", "energy_meV_per_magnetic_atom": 3.1}]}, "ground_state": {"method": "r²SCAN+U", "program": "dft", "energy_above_hull_meV_per_atom": 0}, "notes_on_the_results": {"notes": ["By their coarse meshes of k-points, the list's energies can be several meV off.", "This is the lowest state found from 11 collinear starts. The list's distances and energies, per Mn, are from rougher runs with fewer k-points, on the structure relaxed from parallel spins. With the full k-points, and relaxed only where that promised a gain, the best other state lies 1.6 meV per Mn higher. The list leaves out further states, from +2.8 up.", "The electrons with a U may settle in several states, and this is the lowest that a search found in this cell."]}}